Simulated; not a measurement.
{"title": "On SnF₄(001), one Sn atom takes 2 CO", "sort": "ligand addition", "process": "A model of a step in thermal atomic layer etching. Materials and reagents are varied systematically, so this pair needn't be a known or workable etch.", "surface": "SnF₄(001). The reacting atom is one of the top Sn atoms, chosen for its low coordination. It starts with 6 F as neighbours, of which 2 F are terminal.", "notation": "Each energy is that of its equation's right side less the left, so it's negative where energy is released. What isn't in square brackets is a gas.", "series": [{"series": "On fluorides and fluorinated surfaces, a metal atom takes 2 CO", "what_changes": "the surface", "here": "SnF₄(001)"}, {"series": "On SnF₄(001), one Sn atom takes 2 of a neutral base", "what_changes": "the ligand", "here": "CO"}, {"series": "On SnF₄(001), one Sn atom takes one CO after another", "what_changes": "their number", "here": 2}], "method": {"slab": "The slab was cut from the crystal, at r²SCAN+rVV10's lattice, as a stoichiometric and nonpolar one whose ending the learned potential PET-MAD chose. Both its sides were relaxed in r²SCAN+rVV10 before its lowest atoms were held. For this record DFT relaxed all but the 40 held atoms of the slab's 150 (Sn₃₀F₁₂₀), in a periodic cell of 12.84 by 12.84 Å at 90° (1.65 nm²) that is 30 Å high.", "dft": "Plane-wave PAW DFT in our DFT code, with a cutoff of 570 eV (around which the plane waves fade out), the Γ point alone, Gaussian smearing of 0.02 eV and a dipole correction. Each gas is one molecule in a box, at the same cutoff. Structures were converged on r²SCAN+rVV10's own forces, to 0.03 eV/Å unless a doubt says otherwise, by our optimiser, in which a learned potential only chooses the next point. Each energy is then a single point with a search for lower electronic states, magnetic ones included. The values in HSE06-D3(BJ), rev-vdW-DF2, RPBE and ωB97M-V are such single points on r²SCAN+rVV10's structures, and not those methods' own minima or saddles. RPBE has no dispersion term, so can put a state that dispersion binds, as it does a large adsorbed molecule, far too high.", "search": "Each changed surface was searched with the potential PET-MAD-S 1.6, learned from r²SCAN without spin, with D3(BJ) added, in 288 to 480 relaxations from random starts, short hot dynamics, ligands placed anew and hops of anions. Only forms in which every ligand is whole and bonded to the reacting atom, and no other metal atom has moved by over 1.6 Å, were counted. Those counts include a deeper search, from new starts and with more moves of anions, for the surface without its Sn atom and 4 F. The vacancy was also searched without the limit on moves, which gained 0.1 eV at most. Molecules' shapes and spins were searched with the learned potential OrbMol-v2. DFT relaxed the lowest one or few of each, and its own lowest is given. A lower form may exist.", "crystal": "The bulk crystal is SnF₄ in the space group I4/mmm, relaxed in r²SCAN+rVV10, with a 6×6×7 mesh of k-points."}, "known_errors": ["This sort of step hasn't been checked against measurements on surfaces.", "A search with twice the effort and another seed led DFT to a form of one of the changed surfaces over 0.1 eV lower in 11 of 46 repeated cases (by up to 1.33 eV). Those repeats were made without any deeper search. On halides, slabs with 1.5 to 2.1 times the atoms changed 12 cases' energies by 0.076 eV on average (2.1% of their mean size), and by at most 0.22. VASP, on the same structures and where it found the same total moments, changed 26 cases' energies by 0.035 eV on average (1.3% of their mean size), and by at most 0.18. A finer k-mesh changed 24 cases' energies by 0.007 eV on average (0.2% of their mean size), and by at most 0.08.", "With two or more ligands on the atom, one search alone can miss a far lower form. ", "Molecules and crystals passed our check of the changes between like cases, against measured or tabulated enthalpies, which include the vibrations that these energies lack. r²SCAN+rVV10's mean errors, with their shares of the enthalpies' mean size, were 0.17 eV (5%) for 19 sublimations of halides, 0.10 eV (9%) for 13 gaseous dimers and adducts, 0.31 eV (33%) for 9 gas reactions that each exchange two to four F for Cl (half of it from InF₃ alone) and 0.33 eV (35%) for 4 reactions that form gaseous acetylacetonates. In the first two groups its values mostly lie above the enthalpies. On r²SCAN+rVV10's structures the four shares were 4, 8, 50 and 52% in HSE06-D3(BJ); 11, 10, 39 and 46% in rev-vdW-DF2; 43, 42, 41 and 53% in RPBE; 4, 5, 35 and 24% in ωB97M-V.", "Energies are electronic ones, extrapolated to no smearing, with no zero-point, thermal or entropy terms and no spin–orbit coupling. They hold for this slab and coverage, and the slab's size wasn't varied for this case.", "These are differences between minima. No barrier was calculated, nor any decomposition of the ligands, and each gas is the one written molecule, though some would condense or form larger ones."], "values": [{"quantity": "energy for the atom to leave as its plain halide", "definition": "[the starting surface] → [the surface without its Sn atom and 4 F] + SnF₄", "eV": {"r²SCAN+rVV10": 4.56, "HSE06-D3(BJ)": 4.04, "rev-vdW-DF2": 3.28, "RPBE": 1.47, "ωB97M-V": 4.3}, "agreement": "The 4 methods with dispersion agree on the sign, and span 1.28 eV, or 28% of r²SCAN+rVV10's value. RPBE, without dispersion, has the same sign as r²SCAN+rVV10."}, {"quantity": "energy of the whole removal from this site", "definition": "[the starting surface] + 2 CO → [the surface without its Sn atom and 4 F] + SnF₄(CO)₂", "eV": {"r²SCAN+rVV10": 3.94, "HSE06-D3(BJ)": 3.56, "rev-vdW-DF2": 2.84, "RPBE": 1.38, "ωB97M-V": 3.83}, "agreement": "The 4 methods with dispersion agree on the sign, and span 1.10 eV, or 28% of r²SCAN+rVV10's value. RPBE, without dispersion, has the same sign as r²SCAN+rVV10."}, {"quantity": "energy of the whole removal from the bulk crystal", "definition": "[one Sn atom's share of the bulk crystal] + 2 CO → SnF₄(CO)₂", "eV": {"r²SCAN+rVV10": 1.5, "HSE06-D3(BJ)": 1.26, "rev-vdW-DF2": 1.03, "RPBE": 0.2, "ωB97M-V": 1.5}, "agreement": "The 4 methods with dispersion agree on the sign, and span 0.47 eV, or 31% of r²SCAN+rVV10's value. RPBE, without dispersion, has the same sign as r²SCAN+rVV10."}], "notes": ["In 144 relaxations, from the site as it was prepared, the potential found no minimum for the Sn atom with 2 CO on it, or for a state on the way to it. Most often a ligand was no longer bonded to the reacting atom. So the values that need it aren't given.", "In the search for the surface with 1 CO on its Sn atom, the learned potential met a form 0.80 eV below its own lowest, in which a ligand was no longer bonded to the reacting atom, and which DFT didn't calculate. That form was passed over, so the state may be metastable.", "In r²SCAN+rVV10 the first CO's uptake costs 0.25 eV. So the state with one may be a forced one, or have a lower form, which makes the second's uptake look stronger."], "states": {"about": "All of these are r²SCAN+rVV10's, unless a key names another method. An atom's number is its place in the cell, and a bonded neighbour is any atom within about 1.3 times the sum of the covalent radii. A slab's gap and edges are those of the whole thin slab at its k-points, surface states and underside included, so they aren't the material's own. Where a molecule has no bound empty level, its LUMO is a state of its box. The dipole is the whole cell's, and is positive where its positive end is on top. Numbers differ from state to state. Positions are those of the reacting atom, its ligands and their bonded neighbours, or of the atoms around a vacancy, with the vacuum along +z.", "each": [{"state": "the starting surface", "formula": "Sn₃₀F₁₂₀", "bonded_neighbours_Å": {"Sn13": "F79 1.87, F80 1.89, F78 2.03, F83 2.03, F117 2.03, F92 2.03"}, "bonds_that_tie_it_to_the_surface_Å": {"Sn13": [2.03, 2.03, 2.03, 2.03]}, "bader_charges_e": {"Sn13": 2.87}, "gap_eV": {"r²SCAN+rVV10": 4.47, "HSE06-D3(BJ)": 5.94}, "band_edges_from_the_vacuum_eV": {"r²SCAN+rVV10": {"highest_filled": -11.32, "lowest_empty": -6.85}, "HSE06-D3(BJ)": {"highest_filled": -12.55, "lowest_empty": -6.61}}, "dipole_e_Å": 0.0, "positions_Å": "Sn13 6.42 0.00 15.54; F78 7.06 1.93 15.56; F79 6.42 0.00 17.41; F80 6.42 0.00 13.65; F83 8.35 -0.64 15.56; F92 5.78 -1.93 15.56; F117 4.49 0.64 15.56"}, {"state": "the surface with 1 CO on its Sn atom", "formula": "Sn₃₀COF₁₂₀", "bonded_neighbours_Å": {"Sn13": "F79 1.88, F92 1.95, F83 2.00, F78 2.01, F117 2.01, C151 2.39"}, "bonds_that_tie_it_to_the_surface_Å": {"Sn13": [1.95, 2.0, 2.01, 2.01]}, "ligands'_bonds_to_metal_atoms_Å": ["CO: C151–Sn13 2.39"], "rise_from_its_starting_place_Å": -0.27, "bader_charges_e": {"Sn13": 2.82, "C151": 1.22, "sum over the ligands": 0.14}, "gap_eV": {"r²SCAN+rVV10": 4.31, "HSE06-D3(BJ)": 5.79}, "dipole_e_Å": 0.5}, {"state": "CO", "formula": "CO", "bader_charges_e": {"C1": 1.21}}, {"state": "the surface without its Sn atom and 4 F", "formula": "Sn₂₉F₁₁₆", "other_starts_relaxed_by_dft_lie_higher_by_eV": [0.0, 0.07, 0.16], "bonded_neighbours_Å": {"F82": "Sn4 1.90", "F78": "Sn21 1.90", "F77": "Sn10 1.86", "F79": "Sn20 1.90", "Sn21": "F113 1.88, F78 1.90, F114 1.92, F123 2.08, F112 2.10, F143 2.13", "Sn15": "F92 1.86, F93 1.88, F102 2.00, F124 2.01, F91 2.04", "Sn10": "F77 1.86, F70 1.88, F67 2.00, F68 2.01, F69 2.04", "Sn20": "F105 1.89, F79 1.90, F111 2.02, F75 2.03, F99 2.04, F110 2.04"}, "gap_eV": {"r²SCAN+rVV10": 3.42, "HSE06-D3(BJ)": 4.88}, "dipole_e_Å": 0.05, "positions_Å": "Sn10 7.72 16.62 15.20; Sn15 5.11 9.08 15.18; Sn20 5.14 15.41 11.73; Sn21 2.71 14.12 15.61; F77 7.22 15.30 16.40; F78 4.50 13.52 15.63; F79 5.30 15.49 13.62; F82 8.34 12.18 15.63"}, {"state": "SnF₄(CO)₂", "formula": "SnC₂O₂F₄", "bonded_neighbours_Å": {"Sn1": "F3 1.90, F5 1.90, F4 1.91, F2 1.91, C6 2.59, C8 2.59"}, "bader_charges_e": {"Sn1": 2.71, "F2": -0.71, "F3": -0.71, "F4": -0.71, "F5": -0.71, "C6": 1.22, "C8": 1.22}, "homo_lumo_gap_eV": {"r²SCAN+rVV10": 6.42, "HSE06-D3(BJ)": 8.02}, "positions_Å": "Sn1 7.74 8.79 7.36; F2 8.98 7.65 6.46; F3 6.15 7.75 7.44; F4 7.74 9.74 9.01; F5 7.33 10.12 6.07; C6 9.93 10.17 7.29; O7 10.82 10.84 7.17; C8 8.34 6.99 9.12; O9 8.48 6.17 9.87"}, {"state": "SnF₄", "formula": "SnF₄", "bonded_neighbours_Å": {"Sn1": "F5 1.88, F4 1.88, F2 1.88, F3 1.88"}, "bader_charges_e": {"Sn1": 2.72, "F5": -0.68}}]}, "run_times": ["r²SCAN+rVV10 relaxation in our DFT code, with the learned potential PET-MAD choosing the steps, 11 runs (145 to 152 atoms): 55 to 123 s each on 16 vCPUs (AMD EPYC, Intel Xeon).", "r²SCAN+rVV10 single point in our DFT code, with a search for lower electronic states, 11 runs (145 to 152 atoms): 74 to 373 s each on 16 vCPUs (AMD EPYC, AMD EPYC 9755, Intel Xeon).", "search for low forms with the learned potential PET-MAD and D3(BJ), 6 runs (145 to 152 atoms): 1,746 to 8,498 s each on 16 vCPUs (AMD EPYC, Intel Xeon).", "search for low forms with the learned potential PET-MAD and D3(BJ) (150 atoms): 3,029 s on 32 vCPUs (AMD EPYC).", "rev-vdW-DF2 single point in our DFT code, with a search for lower electronic states, 4 runs (145 to 152 atoms): 54 to 93 s each on 16 vCPUs (AMD EPYC).", "RPBE single point in our DFT code, with a search for lower electronic states, 4 runs (145 to 152 atoms): 41 to 221 s each on 16 vCPUs (AMD EPYC, Intel Xeon).", "HSE06-D3(BJ) single point in our DFT code, with a search for lower electronic states, 2 runs (145 to 150 atoms): 19 to 20 s each on one H200.", "ωB97M-V single point in our DFT code, with a search for lower electronic states, 2 runs (145 to 150 atoms): 34 to 40 s each on one H200.", "HSE06-D3(BJ) single point in our DFT code, with a search for lower electronic states, 2 runs (145 to 152 atoms): 587 to 889 s each on 16 vCPUs (Intel Xeon, Intel Xeon 6975P-C).", "ωB97M-V single point in our DFT code, with a search for lower electronic states, 2 runs (145 to 152 atoms): 1,337 to 4,577 s each on 16 vCPUs (AMD EPYC, Intel Xeon).", "search for a molecule's low forms with the learned potential OrbMol-v2, 3 runs (3 to 9 atoms): 7 to 22 s each on 8 vCPUs (AMD EPYC).", "r²SCAN+rVV10 relaxation of a molecule in our DFT code, with the learned potential OrbMol-v2 choosing the steps, 3 runs (2 to 9 atoms): 11 to 38 s each on 16 vCPUs (AMD EPYC).", "r²SCAN+rVV10 single point of a molecule in our DFT code, with a search for lower electronic states, 3 runs (2 to 9 atoms): 35 to 73 s each on 8 vCPUs (AMD EPYC, AMD EPYC 9755).", "rev-vdW-DF2 single point of a molecule in our DFT code, with a search for lower electronic states, 3 runs (2 to 9 atoms): 18 to 80 s each on 8 vCPUs (AMD EPYC, Intel Xeon).", "RPBE single point of a molecule in our DFT code, with a search for lower electronic states, 3 runs (2 to 9 atoms): 10 to 42 s each on 8 vCPUs (AMD EPYC, Intel Xeon).", "HSE06-D3(BJ) single point of a molecule in our DFT code, with a search for lower electronic states (2 atoms): 18 s on 8 vCPUs (AMD EPYC).", "ωB97M-V single point of a molecule in our DFT code, with a search for lower electronic states (2 atoms): 92 s on 8 vCPUs (AMD EPYC).", "HSE06-D3(BJ) single point of a molecule in our DFT code, with a search for lower electronic states (9 atoms): 10 s on one H100.", "ωB97M-V single point of a molecule in our DFT code, with a search for lower electronic states (9 atoms): 15 s on one H100.", "HSE06-D3(BJ) single point of a molecule in our DFT code, with a search for lower electronic states (5 atoms): 10 s on one H200.", "ωB97M-V single point of a molecule in our DFT code, with a search for lower electronic states (5 atoms): 13 s on one H200.", "r²SCAN+rVV10 single point of the bulk crystal in our DFT code, with a search for lower electronic states (5 atoms): 7 s on 16 vCPUs (AMD EPYC).", "rev-vdW-DF2 single point of the bulk crystal in our DFT code, with a search for lower electronic states (5 atoms): 5 s on 16 vCPUs (AMD EPYC).", "RPBE single point of the bulk crystal in our DFT code, with a search for lower electronic states (5 atoms): 6 s on 16 vCPUs (AMD EPYC).", "HSE06-D3(BJ) single point of the bulk crystal in our DFT code, with a search for lower electronic states (5 atoms): 16 s on one H200.", "ωB97M-V single point of the bulk crystal in our DFT code, with a search for lower electronic states (5 atoms): 18 s on one H100."]}